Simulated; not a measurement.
{"formula": "CrTe2", "space_group": "P-3m1", "property": "sound speeds, the Debye temperature, and rough estimates of the thermal conductivity", "method": {"name": "Christoffel's equation for sound, starting from the crystal as relaxed in optB88-vdW", "program": "VASP 6.6.1", "run_in": "optB88-vdW", "by_quantity": ["Debye temperature, longitudinal speed of sound, transverse speed of sound: optB88-vdW, from the elastic constants"], "in_general": "The elastic constants, from strained cells in the ground state's own method, give the speeds and the Debye temperature. Cahill's model gives the conductivity of a glass, and Slack's formula a rough one for the crystal, with no scattering calculated and the anharmonicity guessed from Poisson's ratio. In our test on 51 measured crystals, with r²SCAN's elastic constants, Slack's was typically off by a factor of 2.6, either way. The ground state's own program gives the stresses. Our own scripts fit the elastic constants to them, and apply the published formulas.", "caveats": ["The ground state's runs didn't search the filling of the open d or f shell, so a state of lower energy, perhaps with a gap, may have been missed."]}, "values": {"longitudinal_sound_speed_of_a_polycrystal_in_km/s": 3.07, "shear_sound_speed_of_a_polycrystal_in_km/s": 1.63, "Debye_mean_of_the_sound_speeds_in_km/s": 1.78, "highest_sound_speed_in_any_direction_in_km/s": 3.51, "lowest_sound_speed_in_any_direction_in_km/s": 1.28, "acoustic_impedance_of_a_polycrystal_in_MRayl": 20.0, "Debye_temperature_from_the_elastic_constants_in_K": 179, "least_lattice_thermal_conductivity_at_300_K_by_Cahill's_model_in_W/(m_K)": 0.39, "lattice_thermal_conductivity_at_300_K_by_Slack's_formula_in_W/(m_K)": null}, "structure": {"cell": {"a": 3.839, "c": 6.147}, "sites": [["Cr", "1a", 0, 0, 0], ["Te", "2d", "1/3", "2/3", 0.2526]], "relaxed_in": "optB88-vdW", "starting_structure": "a calculated one from the Materials Project"}, "notes_on_the_results": {"notes": ["Sound, from the elastic constants by VASP's optB88-vdW: in a polycrystal 3.07 km/s lengthwise and 1.63 in shear, from a bulk modulus of 38.1 GPa, a shear modulus of 17.3 GPa and a density of 6.50 g/cm³. Its acoustic impedance is 20.0 MRayl.", "The three waves' speeds in km/s are 3.45, 2.11 and 1.28 along a; 2.71, 1.42 and 1.42 along c. Over all directions they range from 1.28 to 3.51.", "Debye temperature: 179 K, from a mean speed of 1.78 km/s, which is over the single crystal's directions and weights the slowest waves most.", "Cahill's model gives 0.39 W/(m K) at 300 K for the conductivity that its lattice would have as a glass, which is roughly the least that it could have.", "In optB88-vdW it is a metal, whose electrons carry and scatter heat, so Slack's estimate is left out."]}, "run_times": {"this_calculation": ["The learned potential PET-OMat, finite-difference Hessian to precondition DFT's relaxation, 5 runs (3 atoms): 11 to 12 s each on 4 vCPUs (AMD EPYC), summing to 58 s.", "VASP, optB88-vdW relaxation in a fixed cell for the elastic constants, 5 runs (3 atoms, 4,332 k-points, spin-polarised): from 3.8 min (1 step) to 40 min (4 steps) on 16 vCPUs, summing to 2.1 h.", "Together these used 34 vCPU-hours."]}}